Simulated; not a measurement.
{"formula": "Zr2N2S", "space_group": "P6_3/mmc", "property": "electronic permittivity and Born charges", "method": {"name": "HSE06 perturbation theory, with the ions held, on the structure from r²SCAN", "program": "dft", "known_error": "In our tests of HSE06 on 19 crystals without moments, the electronic permittivity was typically 2% from the measured one, and at worst 35% too low."}, "notes": ["The indices and the reflectance, at normal incidence, hold well below the gap and above the vibrations, and the polarisability is by Clausius and Mossotti's relation. A single permittivity is a mean over directions, and the single index and the reflectance follow from the mean electronic permittivity. The principal indices are listed lowest first, and the birefringence is their spread.", "Tensors have x along a and y in the plane of a and b, and a Born tensor is that of the atom at its site's listed position, with a row for each direction of the field.", "The structure's stability wasn't tested in HSE06."], "caution": "Some of these results are doubtful; see the notes after them.", "values": {"electronic_permittivity": 7.97, "refractive_index": 2.82, "principal_refractive_indices": [2.818, 2.826, 2.826], "birefringence": 0.007, "reflectance_below_the_gap": 0.227, "electronic_polarisability_Å3_per_formula_unit": 12.2, "electronic_permittivity_tensor": [[7.98, 0, 0], [0, 7.98, 0], [0, 0, 7.94]], "born_charges_e": [{"site": "Zr", "mean": 5.01, "tensor": [[5.1, 0, 0], [0, 5.1, 0], [0, 0, 4.84]]}, {"site": "N", "mean": -3.76, "tensor": [[-4.03, 0, 0], [0, -4.03, 0], [0, 0, -3.24]]}, {"site": "S", "mean": -2.5, "tensor": [[-2.15, 0, 0], [0, -2.15, 0], [0, 0, -3.2]]}]}, "structure": {"cell": {"a": 3.617, "c": 12.87}, "sites": [["Zr", "4f", "1/3", "2/3", 0.1021], ["N", "4f", "1/3", "2/3", 0.5677], ["S", "2b", 0, 0, 0.25]], "relaxed_in": "r²SCAN", "starting_structure": "a measured one from the Crystallography Open Database"}, "ground_state": {"method": "r²SCAN", "program": "dft", "energy_above_hull_meV_per_atom": 0, "magnetic_order": "none"}, "notes_on_the_results": {"notes": ["Where the gap without exact exchange is narrow or closed, as it is here, HSE06's electronic permittivity can be far off.", "The remaining notes are on the crystal's structure and ground state.", "At its size, the gap in r²SCAN is typically 20 to 40% too narrow, by our tests, and can be under half the real one."]}, "run_times": {"this_property": ["HSE06 single point (10 atoms, 50 k-points): 14 s on 16 vCPUs (AMD EPYC).", "HSE06 DFPT permittivity and Born charges with their ground state (10 atoms, 50 k-points, 72-point k-mesh for the field's response in a reduced basis, 16-point k-mesh for the exact exchange in that response): 8.1 min on 16 vCPUs (AMD EPYC).", "Together these used 2.2 vCPU-hours."]}}